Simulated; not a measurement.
{"formula": "Ba3Au3In8", "space_group": "Immm", "property": "Bader charges", "method": {"name": "r²SCAN, with Bader's analysis of the density", "program": "our DFT code", "known_error": "In our tests on over 100 crystals, our DFT code's and VASP's mean charges of an element differed by 0.01 e in the median, and by about 0.3 e at most, in perchlorates, where our DFT code's match a calculation with all the electrons."}, "notes": ["Sites are numbered by element in the order of the structure's list, and are given only where an element's atoms differ by 0.05 e or more.", "A Bader charge is not an oxidation state: in a salt it's usually smaller, and in an alloy it also counts how the atoms share the space.", "Our own script averages the atoms' charges, and gives any maximum of the density on a bond between two like atoms of a non-metal or metalloid to those atoms.", "Electrons between the atoms, as in an electride, count as an atom's unless the density has a maximum there.", "The values leave out spin–orbit coupling."], "structure": {"cell": {"a": 4.901, "b": 11.681, "c": 13.698}, "sites": [["Ba", "2a", 0, 0, 0], ["Ba", "4i", 0, 0, 0.3336], ["Au", "2d", 0.5, 0, 0.5], ["Au", "4h", 0, 0.2493, 0.5], ["In", "8l", 0, 0.2822, 0.1166], ["In", "8l", 0, 0.3677, 0.3243]], "relaxed_in": "r²SCAN", "starting_structure": "a calculated one from the Alexandria database"}, "values": {"mean_charges_e": {"Ba": 1.24, "Au": -1.0, "In": -0.09}, "charges_of_unlike_sites_e": {"In1": 0.04, "In2": -0.22}, "mean_basin_volumes_Å3": {"Ba": 27.9, "Au": 28.9, "In": 27.7}}, "ground_state": {"method": "r²SCAN", "program": "our DFT code", "energy_above_hull_meV_per_atom": 83, "magnetic_order": "none"}, "run_times": {"this_property": ["Our DFT code, r²SCAN single point with Bader charges (14 atoms, 288 k-points): 28 s on 16 vCPUs (Intel Xeon)."]}}